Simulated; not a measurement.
{"formula": "La11Mn3C18", "space_group": "R-3", "property": "relaxed structure and formation energy", "method": {"name": "r²SCAN", "program": "dft", "known_error": "On alloys and other crystals with few anions or none in our tests, it missed measured formation enthalpies by 0.05 eV per atom and volumes by 1.5% on average. Its competing phases and elements may have used one too. Put on one zero, their energies agreed within 0.13 meV per atom in nine of ten, but about one magnetic run in fifty ended in another state."}, "notes": ["A learned potential took the relaxation's first steps, and DFT finished it. No distortion of lower symmetry was looked for, except any that an order of spins or orbitals brings, so the crystal may be unstable against one.", "The hull is built from a list of measured and predicted phases of these elements, in the same method. Most of those were relaxed by a learned potential and then loosely by DFT, which in a few left the potential's cell as it was.", "In our tests the cohesive energies of 22 transition metals missed by 0.4 eV per atom on average, and a compound carries its elements' errors in proportion.", "A label such as La1 counts that element's sites, in the structure's order.", "Our list of phases has no other structure of this formula, so none was compared.", "In an intermetallic compound, boride, carbide or silicide of a transition metal, the gap in r²SCAN can be too wide as well as too narrow."], "caution": "Some of these results are doubtful; see the notes after them.", "values": {"formation_energy_eV_per_atom": -0.378, "energy_above_hull_meV_per_atom": 0, "cohesive_energy_eV_per_atom": 6.32, "band_gap_eV": 0.5, "gap_is_direct": false, "least_direct_gap_eV": 0.6, "density_g_per_cm3": 5.93, "volume_Å3_per_atom": 16.7, "magnetic_order": "none", "dimensions_of_bonding": 3, "is_polar": false, "nearest_neighbours_Å": {"C–C": 1.34, "Mn–C": 1.78, "La–C": 2.61}, "neighbours": {"La1 and La2": "6 C at 2.61 to 2.81 Å and 7 La at 3.36 to 3.71 Å [LaC₆ octahedron, angles 80 to 111°; 3 more C at 3.59 to 3.64 Å]", "La3": "8 C at 2.66 to 3.20 Å, 3 Mn (1 at 3.26, 1 at 3.49 and 1 at 3.54 Å) and 3 La (1 at 3.36, 1 at 3.71 and 1 at 3.81 Å) [1 more C at 3.57 Å]", "La4": "9 C at 2.73 to 3.15 Å, 3 Mn (1 at 3.32, 1 at 3.53 and 1 at 3.59 Å) and 3 La (1 at 3.37, 1 at 3.67 and 1 at 3.71 Å)", "La5": "9 C at 2.73 to 3.20 Å, 1 Mn at 3.20 Å and 4 La at 3.67 to 3.71 Å [1 more C at 3.80 Å]", "Mn": "3 C (2 at 1.78 and 1 at 1.79 Å) and 9 La at 3.20 to 3.64 Å", "C1, C2 and C3": "1 C at 1.34 to 1.35 Å, 1 Mn at 1.78 to 1.79 Å (C–C–Mn 172 to 179°) and 4 La at 2.73 to 2.96 Å", "C4 and C5": "1 C at 1.34 to 1.35 Å and 6 La at 2.61 to 3.20 Å", "C6": "1 C at 1.34 Å and 6 La (4 at 2.62 to 2.77 and 2 at 3.15 to 3.20 Å)"}, "lowest_mixture_of_other_formulas": [{"formula": "La4C7", "space_group": "P2_1/c", "share_of_atoms": 0.522, "formation_energy_eV_per_atom": -0.325, "structure_is_by_analogy": true}, {"formula": "La12Mn5C15", "space_group": "P-62m", "share_of_atoms": 0.276, "formation_energy_eV_per_atom": -0.3, "structure_is_by_analogy": true}, {"formula": "LaMnC2", "space_group": "Amm2", "share_of_atoms": 0.203, "formation_energy_eV_per_atom": -0.292, "structure_is_by_analogy": true}], "energy_above_that_mixture_meV_per_atom": -67}, "measured": ["Measured at 295 K: a = 15.265 Å and c = 16.013 Å (Zaikina et al., Journal of Solid State Chemistry, 2010; COD 1563392). The relaxed volume is 0.8% smaller. In the measured cell, the relaxed fractional coordinates put every atom within 0.06 Å of its measured place.", "Measured: volume 16.83 Å³/atom (295 K, diffraction)."], "structure": {"cell": {"a": 15.227, "c": 15.966}, "sites": [["La", "6c", 0, 0, 0.1348], ["La", "6c", 0, 0, 0.3615], ["La", "18f", 0.0843, 0.2417, 0.419], ["La", "18f", 0.0889, 0.5151, 0.7474], ["La", "18f", 0.0899, 0.2421, 0.7512], ["Mn", "18f", 0.0039, 0.3285, 0.2498], ["C", "18f", 0.0434, 0.2477, 0.5849], ["C", "18f", 0.0471, 0.2387, 0.2492], ["C", "18f", 0.0486, 0.2532, 0.9164], ["C", "18f", 0.0661, 0.1611, 0.2489], ["C", "18f", 0.0823, 0.1873, 0.9163], ["C", "18f", 0.0841, 0.1877, 0.5849]], "relaxed_in": "r²SCAN", "before_relaxation": {"source": "a measured one from the Crystallography Open Database", "space_group": "R-3", "cell": {"a": 15.265, "c": 16.013}, "sites": [["La", "6c", 0, 0, 0.1366], ["La", "6c", 0, 0, 0.3612], ["La", "18f", 0.0861, 0.2438, 0.4192], ["La", "18f", 0.0876, 0.5143, 0.7472], ["La", "18f", 0.0904, 0.2424, 0.7509], ["Mn", "18f", 0.0039, 0.3288, 0.2496], ["C", "18f", 0.0458, 0.2462, 0.5847], ["C", "18f", 0.0482, 0.2378, 0.2489], ["C", "18f", 0.0501, 0.2517, 0.9159], ["C", "18f", 0.0666, 0.1596, 0.2488], ["C", "18f", 0.0849, 0.1869, 0.9157], ["C", "18f", 0.0867, 0.1879, 0.5851]]}}, "notes_on_the_results": {"notes": ["With a gap as narrow as this crystal's, r²SCAN can put the wrong valley lowest, as it does in Ge.", "Through its 6 to 9 C, each La shares faces with 6 to 8 La, edges with 0 to 4 La and 0 to 1 Mn, and corners with 5 to 9 La and 0 to 2 Mn. Through its 3 C, Mn shares edges with 3 La, and corners with 6 La.", "The formation energy is relative to double hcp La, antiferromagnetic δ-Mn (lower in r²SCAN than its usual form) and graphite.", "The relaxed crystal is itself among the listed phases, one from the Materials Project, and the Materials Project or the COD lists a sample in its space group.", "No moments survive from a start with parallel spins.", "The band gap is indirect, from a point near k = (0.09, 0.02, 0.51) to Γ. At their nearest, the two edges' k-points lie 0.20 Å⁻¹ apart. The least direct gap lies at a point near k = (0.09, −0.06, 0.28). Here k is in the reciprocal axes of the conventional cell."]}, "run_times": {"relaxation_and_ground_state": ["The learned potential PET-OMat, first guess at the structure, which DFT may not use (64 atoms): 9 s on 4 vCPUs (Intel Xeon).", "r²SCAN single point, 3 runs (64 atoms): from 33 s (54 k-points) to 46 s (3×3×3 k-mesh, spin-polarised) on 16 vCPUs (AMD EPYC), summing to 1.9 min.", "r²SCAN relaxation (64 atoms, 3×3×3 k-mesh, 7 steps): 43 s on 16 vCPUs (AMD EPYC).", "r²SCAN single point with band energies, 4 runs (64 atoms, 3×3×3 k-mesh): from 49 s (bands at 27 k-points) to 78 s (bands at 17 k-points) on 16 vCPUs (AMD EPYC), summing to 4.2 min.", "Together these used 1.8 vCPU-hours."]}}